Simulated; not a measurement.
{"formula": "Mg2Cu2In", "space_group": "C2/m", "property": "relaxed structure and formation energy", "method": {"name": "r²SCAN", "program": "dft", "known_error": "On alloys and other crystals with few anions or none in our tests, it missed measured formation enthalpies by 0.05 eV per atom and volumes by 1.5% on average. Its competing phases and elements may have used any of our builds. Put on one zero, their energies agreed within 0.13 meV per atom in nine of ten, but about one magnetic run in fifty ended in another state."}, "notes": ["The hull is built from a list of measured and predicted phases of these elements, in the same method. Most of those were relaxed by a learned potential and then loosely by DFT, which in a few left the potential's cell as it was.", "In our tests the cohesive energies of 22 transition metals missed by 0.4 eV per atom on average, and a compound carries its elements' errors in proportion.", "The states at the Fermi level are averaged over about 0.1 eV.", "The crystal's structure is within 0.1 Å of space group Immm.", "The formation energy is relative to hcp Mg, fcc Cu and tetragonal In."], "structure": {"cell": {"a": 9.295, "b": 4.313, "c": 5.305, "beta": 124.31}, "sites": [["Mg", "4i", 0.1941, 0, 0.6926], ["Cu", "4i", 0.4988, 0, 0.2736], ["In", "2a", 0, 0, 0]], "relaxed_in": "r²SCAN", "before_relaxation": {"source": "a calculated one from the Alexandria database", "space_group": "C2/m", "cell": {"a": 9.306, "b": 4.274, "c": 5.521, "beta": 124.42}, "sites": [["Mg", "4i", 0.1952, 0, 0.6885], ["Cu", "4i", 0.495, 0, 0.2761], ["In", "2a", 0, 0, 0]]}}, "values": {"formation_energy_eV_per_atom": -0.101, "energy_above_hull_meV_per_atom": 31, "cohesive_energy_eV_per_atom": 2.82, "band_gap_eV": 0.0, "states_at_fermi_level_per_eV_per_atom": 0.27, "unenhanced_sommerfeld_coefficient_mJ_per_K2_per_mol_of_atoms": 0.63, "density_g_per_cm3": 5.49, "volume_Å3_per_atom": 17.57, "magnetic_order": "none", "dimensions_of_bonding": 3, "is_polar": false, "nearest_neighbours_Å": {"Cu–Cu": 2.39, "Cu–In": 2.6, "Mg–Cu": 2.76}, "neighbours": {"Mg": "6 Cu at 2.76 to 2.89 Å, 1 Mg at 2.98 Å and 4 In (1 at 3.04, 1 at 3.05 and 2 at 3.19 Å)", "Cu": "2 Cu at 2.39 and 2.92 Å, 2 In at 2.60 Å and 6 Mg at 2.76 to 2.89 Å", "In": "4 Cu at 2.60 Å and 8 Mg (2 at 3.04, 2 at 3.05 and 4 at 3.19 Å)"}, "lowest_mixture_of_other_formulas": [{"formula": "Mg2Cu3In", "space_group": "P6_3/mmc", "share_of_atoms": 0.8, "formation_energy_eV_per_atom": -0.133, "structure_is_by_analogy": true}, {"formula": "Mg2In", "space_group": "P-62m", "share_of_atoms": 0.2, "formation_energy_eV_per_atom": -0.13, "structure_is_from": "the Materials Project"}], "energy_above_that_mixture_meV_per_atom": 31}, "notes_on_the_results": {"notes": ["DFT reaches this structure both by itself and after a learned potential has taken the relaxation's first steps. No distortion of lower symmetry was looked for, except any that an order of spins or orbitals brings, so the crystal may be unstable against one.", "Another structure of this formula, one from Alexandria in space group P4/mbm, lies 6 meV per atom above the crystal.", "No lower state came from starting with parallel spins."]}, "run_times": {"relaxation_and_ground_state": ["The learned potential PET-MAD, first guess at the structure, which DFT may not use (5 atoms): 14 s on 4 vCPUs (AMD EPYC).", "r²SCAN single point, 5 runs (5 atoms): from 6 s (96 k-points, spin-polarised) to 28 s (384 k-points, spin-polarised, light settings) on 4 vCPUs, summing to 64 s.", "r²SCAN relaxation, 2 runs (5 atoms, 8 steps): 8 s (480 k-points) and 19 s (1,080 k-points) on 16 vCPUs.", "r²SCAN relaxation (5 atoms, 160 k-points, 5 steps): 24 s on 4 vCPUs (Intel Xeon).", "r²SCAN single point with band energies (5 atoms, 560 k-points, bands at 719 k-points): 11 s on 16 vCPUs (Intel Xeon).", "Together these used 17 vCPU-minutes."]}}